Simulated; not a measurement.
{"formula": "In2AsP", "space_group": "I-42d", "property": "point defect", "of": {"defect": "Ni on In's site"}, "method": {"name": "r²SCAN+rVV10 supercell at one k-point, searched from several starting structures in PBEsol, corrected for its size, and set against HSE06's band edges", "program": "VASP 6.6.1, with our DFT code for the band edges and the permittivity, and pydefect 0.10.1 for the correction", "known_error": "Twenty-nine levels of Ti to Cu, nearly all in tetrahedral semiconductors, were 0.2 eV from measured ones on average, but both in gaps of over 3.5 eV were 0.8 too high; formation energies were 0.5 eV off for Schottky and Frenkel pairs, nearly all in halides, and a like calculation of neutral oxygen vacancies was 0.8 eV off."}, "notes": ["Charges from +1 to −3 were calculated, in a supercell of 48 atoms whose images lie 11.2 Å apart. There, at one mean-value k-point, away from Γ, VASP relaxed 20 defect structures with PBEsol, and then, with r²SCAN+rVV10, the best at each charge that the defect held. A relaxation stops, often at its first step in the second functional, once it is predicted to gain under 4 meV more in the first or 8 meV in the second, and that gain is counted. One that runs out of steps may have up to 50 meV left. The size correction (after Kumagai and Oba) uses a static permittivity of 13.9.", "Where Ni has a partly filled d or f shell, its levels are less sure, since r²SCAN misplaces such a shell."], "caution": "Some of these results are doubtful; see the notes after them.", "structure": {"cell": {"a": 5.984, "c": 11.958}, "sites": [["In", "8d", 0.2606, 0.25, 0.125], ["As", "4a", 0, 0, 0], ["P", "4b", 0, 0, 0.5]], "relaxed_in": "r²SCAN+rVV10", "starting_structure": "a calculated one from the Alexandria database"}, "values": {"host_band_gap_eV": 0.91, "stable_charges": [0, -1], "transition_levels": [{"charges": "0/-1", "above_valence_band_eV": 0.47, "below_conduction_band_eV": 0.43}], "formation_energy_with_fermi_level_at_valence_band_top_eV": {"+1": 2.04, "0": 1.99, "-1": 2.47, "-2": 3.74}, "formation_energy_with_fermi_level_in_mid_gap_eV": 1.99, "growth_for_these_energies": {"favours_the_defect": "most", "chemical_potentials_from_elements_at_0_K_eV": {"Ni": -0.66, "In": -0.36}, "in_equilibrium_with": ["solid InAs from the Materials Project", "solid Ni₅P₄ from the Materials Project", "solid NiP₂ from the Materials Project"]}, "unpaired_electrons": {"0": 3, "-1": 2}, "capture_of_a_carrier": {"charge_before": -1, "captures": "hole", "zero_phonon_line_eV": 0.47, "relaxation_energy_eV": 0.15, "mean_phonon_energy_meV": 20, "huang_rhys_factor": 7.6, "classical_barrier_to_nonradiative_capture_eV": 0.17, "emission_peak_if_radiative_eV": 0.32, "emission_width_at_300_K_eV": 0.21}}, "ground_state": {"method": "r²SCAN+rVV10", "program": "our DFT code", "energy_above_hull_meV_per_atom": 2, "magnetic_order": "none"}, "notes_on_the_results": {"notes": ["Aligned by the mean electrostatic potential, HSE06's valence-band top lies 0.18 eV below r²SCAN+rVV10's, and its conduction-band bottom 0.14 eV above r²SCAN+rVV10's, whose gap is 0.59 eV with the supercell's settings. Unless it is said below, a deep level stays put while those edges move, so its depth changes by that edge's shift.", "No positive state was found to be stable in the gap (though the crossing (+1/0) lies only 0.05 eV inside the valence band).", "At a charge of −1, with two unpaired electrons and 72% of the atoms' spin on one Ni, it has 2 P at 2.27 Å and 2 As at 2.39 to 2.42 Å, where In had 2 P at 2.55 Å and 2 As at 2.63 Å. At a charge of 0, with three unpaired electrons and 56% of the atoms' spin on one Ni, it has 2 P at 2.24 Å and 2 As at 2.37 Å, where In had 2 P at 2.55 Å and 2 As at 2.63 Å.", "These energies put the crystal 2 meV per atom above its competing phases of other formulas, which is within the functional's error, so it is taken as level with them, which narrows the chemical potentials' range or fixes them.", "At a charge of −1 the defect can capture a hole from the valence-band top, which frees 0.47 eV. The atoms then move, by 3.0 amu^½ Å in mass-weighted distance, and give 0.15 eV to phonons, so the emission peaks at 0.32 eV. Of that relaxation, 0.03 eV is the correction for the cell's size, mostly for the ions' polarisation beyond it. The motion and its forces are only those within the cell. By the forces that set off that motion, the phonons' mean energy is 20 meV, and so the Huang–Rhys factor is 7.6. That makes the band 0.13 eV wide at half its height in the cold, and 0.21 eV at 300 K. The two states' parabolas cross 0.17 eV up, which is the classical barrier to capture without light. Any error in HSE06's gap passes into these energies. Stiff modes rule the phonons' mean energy, so the Huang–Rhys factor is a lower bound. This isn't the light of a transition within Ni's own d or f shells, which wasn't calculated. In our tests in GaN, this method's emission peaks were 0.15 to 0.9 eV too low.", "With the Fermi level at the valence-band top, the formation energy is 5.51 eV at a charge of −3. By these runs that charge is never stable, and in a larger cell the defect may not keep it.", "At a charge of +1, where it isn't stable, the last carriers may be the band's own, which only so small a cell holds near the defect. Only the nearest neighbours are listed, so longer bonds may be left out.", "The remaining notes are on the crystal's structure and ground state.", "At its size, the gap in r²SCAN+rVV10 is typically 20 to 40% too narrow, by our tests, and can be under half the real one."]}, "run_times": {"this_property": ["Our DFT code, r²SCAN single point, 2 runs (8 atoms): 8 s (75 k-points) and 11 s (200 k-points) on 4 vCPUs (AMD EPYC).", "Our DFT code, r²SCAN single point with band energies, 3 runs (8 atoms): from 8 s (147 k-points, bands at 3 k-points) to 22 s (147 k-points, bands at 70 k-points) on 4 vCPUs (AMD EPYC), summing to 42 s.", "Our DFT code, HSE06 single point (8 atoms, 75 k-points): 27 s on 16 vCPUs (AMD EPYC).", "Our DFT code, r²SCAN DFPT Γ-point phonons, permittivity and Born charges with their ground state (8 atoms, 200 k-points, further k-points of its own for the field's response): 44 s on 16 vCPUs (AMD EPYC).", "pydefect, finite-size charge corrections, 22 runs: 2 to 3 s each on 4 vCPUs, summing to 50 s.", "Its runs, timed or not, include those on the perfect crystal, and any on an element, but not those behind its hull of competing phases."]}}